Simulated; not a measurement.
{"formula": "BaFe12O19", "space_group": "P6_3/mmc", "property": "a calculation that gave no result", "of": "relaxed structure and ground state", "method": {"name": "vdW-DF-cx", "program": "VASP 6.6.1", "in_general": "The crystal is relaxed with density functional theory in VASP, a plane-wave PAW code, using vdW-DF-cx, a nonlocal van der Waals functional, with spin. DFT starts from a learned potential's guess (PET-MAD or PET-OMat) where that lies near the starting structure, and from the starting structure too where the guess goes far. A few collinear magnetic orders are tried wherever a moment survives, and the relaxation keeps the starting symmetry unless such an order lowers it. All this is at 0 K, for perfectly ordered crystals, without zero-point energy, spin–orbit coupling or a Hubbard U. VASP gives the energies, forces and stresses, and our own optimiser moves the atoms and the cell, with the stress corrected for the finite cutoff."}, "notes": ["Its times may leave out other runs that it had begun."], "structure": {"relaxed_in": null, "starting_structure": "a measured one from the Crystallography Open Database", "before_relaxation": {"space_group": "P6_3/mmc", "cell": {"a": 5.865, "c": 23.099}, "sites": [["Ba", "2c", "1/3", "2/3", 0.25], ["Fe", "2a", 0, 0, 0], ["Fe", "2b", 0, 0, 0.25], ["Fe", "4f", "1/3", "2/3", 0.528], ["Fe", "4f", "1/3", "2/3", 0.6897], ["Fe", "12k", 0.1666, 0.3332, 0.1083], ["O", "4e", 0, 0, 0.1519], ["O", "4f", "1/3", "2/3", 0.0555], ["O", "6h", 0.812, 0.624, 0.25], ["O", "12k", 0.159, 0.318, 0.5523], ["O", "12k", 0.5, 0, 0.1493]]}}, "notes_on_the_results": {"notes": ["It was stopped before it finished."]}, "run_times": {"this_calculation": ["The learned potential PET-OMat, first guess at the structure, which DFT may not use (64 atoms): 13 s on 4 vCPUs (Intel Xeon).", "VASP, vdW-DF-cx single point (64 atoms, 9 k-points, spin-polarised, light settings): 33 min on 32 vCPUs (Intel Xeon).", "The learned potential PET-OMat, finite-difference Hessian to precondition DFT's relaxation (64 atoms): 23 s on 4 vCPUs (AMD EPYC).", "VASP, vdW-DF-cx relaxation, unfinished (64 atoms, 50 k-points, spin-polarised): 5.0 h on 32 vCPUs (Intel Xeon).", "Together these used 177 vCPU-hours."]}}